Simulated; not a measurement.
{"formula": "(VO)2F4·3H2O", "space_group": "C2/c", "property": "band gap and magnetic moments under pressure", "method": {"name": "r²SCAN+U+rVV10 (U = 1 eV on V), from cells of slightly less and more volume with the shape and atoms relaxed, at 0 K", "program": "dft", "known_error": "In our tests of r²SCAN on nine mostly stiff crystals without moments, the gap's dE/d ln V was on average 1.0 eV from the measured one and its dE/dP 7 meV per GPa, though a soft crystal's error per GPa can be many times that, and those tests say nothing of a magnet's slopes."}, "notes": ["Its molecules, chains or layers are only weakly bound to one another, so the modulus, and any slope per GPa, is rough.", "The remaining notes are on the crystal's structure and ground state.", "r²SCAN+U+rVV10 can choose the wrong magnetic order, or give one to a crystal that really has none.", "A U can give moments to a compound with one d electron that really has none, as it does the metal SrVO₃, and VO₂, whose ions really pair."], "caution": "Some of these results are doubtful; see the notes after them.", "structure": {"cell": {"a": 14.178, "b": 4.8, "c": 9.439, "beta": 103.13}, "sites": [["V", "8f", 0.1822, 0.1976, 0.1195], ["O", "4e", 0, 0.795, 0.25], ["O", "8f", 0.0956, 0.3474, 0.1704], ["O", "8f", 0.1031, 0.0642, 0.4743], ["H", "8f", 0.0433, 0.3326, 0.7141], ["H", "8f", 0.0633, -0.0187, 0.383], ["H", "8f", 0.1332, 0.2382, 0.4536], ["F", "8f", 0.1983, 0.4562, 0.9672], ["F", "8f", 0.2085, 0.1252, 0.7446]], "relaxed_in": "r²SCAN+U+rVV10 (U = 1 eV on V)", "starting_structure": "a measured one from the Crystallography Open Database"}, "values": {"gap_slope_with_pressure_meV_per_GPa": -9.5, "gap_slope_with_log_volume_eV": 0.34, "least_direct_gap_slope_with_log_volume_eV": 0.21, "log_moment_slope_with_log_volume": 0.12, "hydrostatic_bulk_modulus_GPa": 36.0}, "ground_state": {"method": "r²SCAN+U+rVV10", "program": "dft", "energy_above_hull_meV_per_atom": 0, "band_gap_eV": 2.75, "magnetic_order": "antiferromagnetic"}, "notes_on_the_results": {"notes": ["With 2% less and more volume (steps of 0.02 in ln V), and the shape and atoms relaxed, in the same magnetic order, the pressure changes by +0.77 and −0.67 GPa, which is a bulk modulus of 36.0 GPa. Each 1% of volume changes a by 0.64%, b by 0.15% and c by 0.25%, and the angles too.", "The r²SCAN+U+rVV10 gap changes by −7 meV when squeezed and by +6 meV when stretched, so dE/d ln V is 0.34 eV and dE/dP is −9.5 meV per GPa.", "The least direct gap changes by −4 meV when squeezed and by +4 meV when stretched, so its dE/d ln V is 0.21 eV and its dE/dP is −5.9 meV per GPa.", "The integral of the spin density's size, which is 0.16 μB per atom, changes by −0.24% when squeezed and by +0.23% when stretched, so d ln m/d ln V is 0.12.", "A slope of under 1 eV in the volume is within the method's error, so even its sign is unsure.", "The remaining notes are on the crystal's structure and ground state.", "Its volume ends 6% smaller than in the measured structure from which it began. The calculation leaves out thermal and zero-point expansion."]}, "run_times": {"this_property": ["r²SCAN+U+rVV10 relaxation in a fixed cell, 7 runs (34 atoms, 120 k-points, spin-polarised): from 36 s (2 steps) to 2.0 min (7 steps) on 16 vCPUs (AMD EPYC), summing to 8.6 min.", "r²SCAN+U+rVV10 single point with band energies, 3 runs (34 atoms, 120 k-points, bands at 67 k-points, spin-polarised): 31 to 37 s each on 16 vCPUs (AMD EPYC), summing to 99 s.", "Together these used 2.7 vCPU-hours."]}}